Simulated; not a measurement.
{"formula": "Sb2Te2Se", "space_group": "R-3m", "property": "point defect", "of": {"defect": "Se vacancy"}, "method": {"name": "DD-RSH-CAM supercell at one k-point, with the atoms held where r²SCAN+rVV10 left them after a search in PBEsol, and corrected for its size", "program": "VASP 6.6.1, with our DFT code for the band gap and the permittivities, and pydefect 0.10.1 for the correction", "known_error": "Seven anion vacancies' levels were 0.2 eV from measured ones on average."}, "notes": ["Those differ slightly, which adds to the error of any difference between the runs, and can by itself fail a check.", "Charges from +2 to 0 were calculated, in a supercell of 50 atoms whose images lie 11.1 Å apart. There, at one mean-value k-point, away from Γ, VASP relaxed seven defect structures with PBEsol, and then, with r²SCAN+rVV10, the best at each charge that the defect held. A relaxation stops, often at its first step in the second functional, once it is predicted to gain under 4 meV more in the first or 8 meV in the second, and that gain is counted. One that runs out of steps may have up to 50 meV left. The size correction (after Kumagai and Oba) uses a static permittivity of 20 to 151 by axis, from our DFT code's perturbation theory with r²SCAN. That functional gives this crystal a direct gap of only 0.21 eV, so the permittivity is a rough one, from a coarse k-mesh that avoids the points of high symmetry.", "A shallow level's depth isn't the hybrid's own, since the model takes its mass and permittivity from the study in r²SCAN.", "The remaining notes are on the crystal's structure and ground state.", "The ground state's two gaps alone don't show whether spin–orbit coupling has inverted the bands.", "Without spin–orbit coupling, a narrow gap in r²SCAN+rVV10 of a compound of Sb, Te, Hg or Tl can be too wide as well as too narrow.", "With spin–orbit coupling a gap in r²SCAN+rVV10 is usually too narrow, unless the bands are inverted, so it needn't be nearer the real one than the gap without."], "caution": "Some of these results are doubtful; see the notes after them.", "structure": {"cell": {"a": 4.199, "c": 30.499}, "sites": [["Sb", "6c", 0, 0, 0.3919], ["Te", "6c", 0, 0, 0.218], ["Se", "3a", 0, 0, 0]], "relaxed_in": "r²SCAN+rVV10", "starting_structure": "a measured one from the Crystallography Open Database"}, "values": {"host_band_gap_eV": 0.21, "stable_charges": null, "transition_levels": [{"charges": "+2/+1", "above_valence_band_eV": 0.21, "below_conduction_band_eV": 0.0, "kind": "shallow donor"}, {"charges": "+1/0", "above_valence_band_eV": 0.21, "below_conduction_band_eV": 0.0, "kind": "shallow donor"}]}, "ground_state": {"method": "r²SCAN+rVV10", "program": "our DFT code", "energy_above_hull_meV_per_atom": 0, "magnetic_order": "none"}, "notes_on_the_results": {"notes": ["VASP then ran DD-RSH-CAM on two of the defect's structures and on the perfect cell, with the atoms held. Those are the states that were stable in r²SCAN or might become so, and the hybrid hasn't tested any other charge. The valence-band top is the perfect cell's highest level, moved by r²SCAN's step from its k-point to the true top, and the gap of 0.2 eV is DD-RSH-CAM's by our DFT code. These values leave out spin–orbit coupling, which narrows the ground state's gap by 0.11 eV. DD-RSH-CAM's share of exact exchange falls from 100% at short range to 4% at long range, which is the inverse of the crystal's electronic permittivity, and is half way between at 0.4 Å.", "The study in r²SCAN has these doubts. A separate search, for the crystal's doping limits, found this defect lower, with a formation energy at the valence-band top of 1.98 eV at a charge of −2. So which charges are stable isn't settled, nor is any level or energy that this undercuts. The hybrid ran only on its structures, so a level beside a charge of −2 isn't settled here either.", "As the Fermi level rises through the gap, the defect's charge seems to go from +2 to +1, then 0. (+2/+1) is shallow: no deeper state of its electron was found, and a hydrogen-like model with a calculated band mass of 0.14 free-electron masses binds it by under 0.01 eV. (+1/0) is shallow: no deeper state of its electron was found, and a hydrogen-like model with a calculated band mass of 0.14 free-electron masses binds it by under 0.01 eV. No negative state was found to be stable in the gap.", "Counting from the valence-band top, the study from r²SCAN+rVV10's energies, in HSE06's gap of 0.3 eV, has (+2/0) at 0.30 eV. That puts (+2/0) 0.04 eV below HSE06's conduction-band bottom.", "At a charge of +2, its 6 nearest Sb (at first 3.01 Å away) move by under 0.05 Å on average.", "No run was made at a negative charge, since the search stops where PBEsol shows no level of the defect's own for more electrons, so such a state isn't ruled out.", "The remaining notes are on the crystal's structure and ground state.", "Learned potentials relaxed some other structures of this formula and put them higher, and DFT didn't calculate them, so one may still be lower."]}, "run_times": {"this_property": ["Our DFT code, r²SCAN DFPT permittivity and Born charges with their ground state (5 atoms, 338 k-points, further k-points of its own for the field's response): 42 s on 16 vCPUs (AMD EPYC).", "Our DFT code, RPA@r²SCAN dielectric matrix at one q-point with its ground state (5 atoms, 4 k-points, 648 empty bands, 150 eV screening cutoff): 6 s on 16 vCPUs (AMD EPYC).", "Our DFT code, DD-RSH-CAM single point (5 atoms, 100 k-points): 19 s on 16 vCPUs (AMD EPYC).", "Our DFT code, DD-RSH-CAM's screened stand-in single point with band energies, 4 runs (5 atoms, 100 k-points): from 35 s to 47 s (both of those: bands at 3 k-points) on 16 vCPUs (AMD EPYC), summing to 2.6 min.", "Our DFT code, r²SCAN single point, 2 runs (5 atoms): 6 s (100 k-points) and 8 s (338 k-points) on 4 vCPUs (AMD EPYC).", "Our DFT code, r²SCAN single point with band energies, 4 runs (5 atoms): from 3 s (121 k-points, bands at 4 k-points) to 10 s (169 k-points, bands at 88 k-points) on 4 vCPUs (AMD EPYC), summing to 22 s.", "Our DFT code, HSE06 single point with band energies, 4 runs (5 atoms, 100 k-points): from 37 s (bands at 3 k-points) to 56 s (bands at 4 k-points) on 16 vCPUs (AMD EPYC), summing to 3.1 min.", "Our DFT code, r²SCAN DFPT permittivity and Born charges with their ground state (5 atoms, 64 k-points): 3.5 min on 4 vCPUs (AMD EPYC).", "Our DFT code, r²SCAN DFPT Γ-point phonons with their ground state (5 atoms, 64 k-points): 4.2 min on 4 vCPUs (AMD EPYC).", "pydefect, finite-size charge corrections, 6 runs: 2 to 3 s each on 4 vCPUs, summing to 14 s.", "Its runs, timed or not, include those on the perfect crystal, and the semilocal search for the defect's structures."]}}